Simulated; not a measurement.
{"formula": "BiGaCl4", "space_group": "C2/c", "property": "refractive index and optical absorption", "method": {"name": "r²SCAN+rVV10 by independent particles, moved to HSE06's gap, without excitons, local fields, phonons or spin–orbit coupling", "program": "dft", "known_error": "In our tests on 54 crystals with direct gaps over 1.2 eV, it missed the refractive index measured below the gap by 3% on average, while Abbe numbers were about a quarter too high, and absorption near the edge was often only half the measured."}, "notes": ["If p, d or f levels of Bi form a band edge, spin–orbit coupling mixes them, which can brighten a weak or forbidden transition, though not one that parity forbids, and can shrink the spread between polarisations.", "The onsets share the error of HSE06's gap. In our tests on 56 compounds of Tl, Pb or Bi, HSE06 without spin–orbit coupling missed the measured gap by 0.5 eV on average, and was usually too wide.", "Coordinates of k are in the reciprocal axes of the conventional cell.", "The remaining notes are on the crystal's structure and ground state.", "Without spin–orbit coupling, the gap in r²SCAN+rVV10 of a compound of Pb, Bi or Po can be far wider than the real one, as it is in PbTe and Bi₂Te₃.", "With spin–orbit coupling a gap in r²SCAN+rVV10 is usually too narrow, so it needn't be nearer the real one than the gap without."], "caution": "Some of these results are doubtful; see the notes after them.", "values": {"refractive_index_at_long_wavelengths": 2.07, "electronic_permittivity": 4.27, "refractive_index_at_589_nm": 2.16, "refractive_index_at_589_nm_by_polarisation": {"at 8° from c": 2.09, "nearly perpendicular to the bc plane": 2.16, "along b": 2.24}, "birefringence_at_long_wavelengths": 0.12, "birefringence_at_589_nm": 0.151, "abbe_number": 14, "onset_of_direct_absorption_at_1_per_μm_eV": 3.69, "onset_above_band_gap_eV": 0.19, "onset_of_direct_absorption_at_10_per_μm_eV": 3.94, "direct_absorption_at_589_nm_per_μm": 0, "efficiency_of_an_ideal_solar_cell_0.5_μm_thick_by_direct_absorption_percent": 0.6}, "structure": {"cell": {"a": 7.603, "b": 17.119, "c": 6.53, "beta": 117.58}, "sites": [["Ga", "4e", 0, 0.191, 0.25], ["Bi", "4e", 0, 0.4284, 0.25], ["Cl", "8f", 0.2294, 0.4477, 0.7145], ["Cl", "8f", 0.2365, 0.3193, 0.228]], "relaxed_in": "r²SCAN+rVV10", "starting_structure": "a guess, made by putting other elements into a known structure and scaling its cell"}, "ground_state": {"method": "r²SCAN+rVV10", "program": "dft", "energy_above_hull_meV_per_atom": 170, "magnetic_order": "none"}, "notes_on_the_results": {"notes": ["Every transition is moved up by 0.52 eV, which makes the least direct gap 3.64 eV, as in HSE06. The band gap in HSE06 is 3.50 eV, and without phonons nothing is absorbed between the two.", "The transition across r²SCAN+rVV10's least direct gap, at the zone-boundary point k = (0, 1, 0), is weak: its Kane energy 2|p|²/m is 0.34 eV, as a mean over polarisations. The first transition at that point whose mean Kane energy is 1 eV or more lies 0.77 eV higher.", "Some polarisation reaches 1 per μm at 3.65 eV, and at 3.88 eV all of them do, a spread of 0.23 eV.", "Up to 11 eV, the mean ε₂, smoothed, has peaks of 5.1 at 5.1 eV and 9.7 at 6.2 eV.", "Spin–orbit coupling, which is left out, narrows the least direct gap by 0.83 eV, and may move the onsets by as much. A solar cell's efficiency could be far from this one."]}, "run_times": {"this_property": ["HSE06 single point (12 atoms, 24 k-points): 59 s on 16 vCPUs (Intel Xeon).", "r²SCAN+rVV10 single point with independent-particle optics, 2 runs (12 atoms, 48 k-points): 43 s (1 k-point for the optics, 28 empty bands) and 7.8 min (66 empty bands) on 4 vCPUs (Intel Xeon).", "Together these used 50 vCPU-minutes."]}}